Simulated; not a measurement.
{"formula": "Ba3AlP3", "space_group": "Pnma", "property": "refractive index and optical absorption", "method": {"name": "r²SCAN+rVV10 by independent particles, moved to HSE06's gap, without excitons, local fields, phonons or spin–orbit coupling", "program": "dft", "known_error": "In our tests on 54 crystals with direct gaps over 1.2 eV, it missed the refractive index measured below the gap by 3% on average, while Abbe numbers were about a quarter too high, and absorption near the edge was often only half the measured."}, "notes": ["The onsets share the error of HSE06's gap. In our tests on 150 semiconductors to which it gave 1 to 4 eV, HSE06 missed the measured gap by 0.3 eV on average, and was up to about 1 eV too narrow in ionic ones."], "caution": "Some of these results are doubtful; see the notes after them.", "values": {"refractive_index_at_long_wavelengths": 2.87, "electronic_permittivity": 8.24, "refractive_index_at_589_nm": 3.41, "refractive_index_at_589_nm_by_polarisation": {"along a": 3.32, "along b": 3.5, "along c": 3.42}, "birefringence_at_long_wavelengths": 0.105, "birefringence_at_589_nm": 0.181, "abbe_number": null, "onset_of_direct_absorption_at_1_per_μm_eV": 1.51, "onset_above_band_gap_eV": 0.39, "onset_of_direct_absorption_at_10_per_μm_eV": 2.41, "direct_absorption_at_589_nm_per_μm": 6.0, "efficiency_of_an_ideal_solar_cell_0.5_μm_thick_by_direct_absorption_percent": 22.1}, "structure": {"cell": {"a": 13.628, "b": 4.409, "c": 13.87}, "sites": [["Ba", "4c", 0.0864, 0.25, 0.1055], ["Ba", "4c", 0.2756, 0.25, 0.3038], ["Ba", "4c", 0.3692, 0.25, 0.9977], ["Al", "4c", 0.0582, 0.25, 0.7069], ["P", "4c", 0.0296, 0.25, 0.3411], ["P", "4c", 0.0813, 0.25, 0.8773], ["P", "4c", 0.2199, 0.25, 0.6318]], "relaxed_in": "r²SCAN+rVV10", "starting_structure": "a guess, made by putting other elements into a known structure and scaling its cell"}, "ground_state": {"method": "r²SCAN+rVV10", "program": "dft", "energy_above_hull_meV_per_atom": 39, "magnetic_order": "none"}, "notes_on_the_results": {"notes": ["Every transition is moved up by 0.35 eV, which makes the least direct gap 1.13 eV, as in HSE06. That is also its band gap, to within 0.02 eV.", "The transition across r²SCAN+rVV10's least direct gap, at Γ, is forbidden or nearly so: its Kane energy 2|p|²/m is under 0.01 eV. The first transition at that point whose mean Kane energy is 1 eV or more lies 0.73 eV higher.", "Direct absorption that is under 1 per μm, but can still matter in a thick piece, begins at the least direct gap of 1.13 eV.", "Some polarisation reaches 1 per μm at 1.46 eV, and at 1.64 eV all of them do, a spread of 0.18 eV. By axis, it is first reached at 1.64 eV along a, 1.46 eV along b and 1.52 eV along c.", "Up to 8 eV, the mean ε₂, smoothed by 0.1 eV, has a peak of 11 at 4.2 eV.", "Light of 589 nm lies above the direct gap, so the index there is the real part of a complex one, which we haven't tested and which can change fast with the wavelength. The mean index rises by 0.4843 from 656 to 486 nm, for an Abbe number of 5.0, which doesn't count, since the crystal absorbs at or near those wavelengths.", "Sunlight (AM1.5G) offers 43.8 mA/cm² above the band gap of 1.12 eV, of which a film 500 nm thick on a mirror, with no reflection at its front, absorbs 29.3. With only the radiative loss of a perfect absorber with that gap, a film's efficiency would be 22.1%.", "The remaining notes are on the crystal's structure and ground state.", "The crystal's relaxation moved far from the starting structure.", "The crystal lies 39 meV per atom above another structure of this formula, a measured one (COD 1540504) in space group Cmce.", "At its size, the gap in r²SCAN+rVV10 is typically 20 to 40% too narrow, by our tests, and can be under half the real one."]}, "run_times": {"this_property": ["HSE06 single point with band energies (28 atoms, 10 k-points, bands at 7 k-points): 49 s on 32 vCPUs (Intel Xeon).", "r²SCAN+rVV10 single point with independent-particle optics (28 atoms, 40 k-points, 20-point k-mesh for the optics, 302 bands, k·p interpolation between the k-points): 2.1 min on 16 vCPUs (Intel Xeon).", "r²SCAN+rVV10 single point with independent-particle optics (28 atoms, 40 k-points, 1 k-point for the optics, 104 empty bands): 41 s on 16 vCPUs (Intel Xeon).", "Together these used 71 vCPU-minutes."]}}